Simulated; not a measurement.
{"formula": "Ti2FeNiSb2", "space_group": "R3m", "property": "second-order optical susceptibility", "method": {"name": "r²SCAN perturbation theory to third order, for the electrons at low frequency with the ions held", "program": "The DFT code, with our own scripts for the figures over directions", "known_error": "In our tests on CdTe, ZnGeP₂, GaAs and ZnO, whose gaps in r²SCAN are under 1.5 eV, the largest entries were 1.2, 1.2, 1.35 and 3.2 times those measured with infrared light (ZnO's by Zu et al., arXiv:2304.14532), and a smaller entry was far rougher."}, "notes": ["The response has local fields but no excitons, and keeps r²SCAN's own gap, which is about 1.1 eV on its k-mesh, though a mesh can miss the band edges.", "d is half of χ⁽²⁾, in Voigt's notation with x along a and z along c. Symmetry, and Kleinman's at low frequency, gives the entries that aren't listed, and all change sign in the inverted crystal.", "A powder's d is Kurtz and Perry's root mean square over orientations, which ignores phase matching. The largest d is a size, without its sign.", "The values leave out spin–orbit coupling."], "caution": "The crystal's structure or ground state is in some doubt; see the notes after the results.", "structure": {"cell": {"a": 4.176, "c": 20.228}, "sites": [["Ti", "3a", 0, 0, 0], ["Ti", "3a", 0, 0, 0.4927], ["Fe", "3a", 0, 0, 0.1182], ["Ni", "3a", 0, 0, 0.6221], ["Sb", "3a", 0, 0, 0.2447], ["Sb", "3a", 0, 0, 0.7483]], "relaxed_in": "r²SCAN", "starting_structure": "a calculated one from the Materials Project"}, "values": {"powder_d_pm_per_V": 114, "largest_d_with_pump_and_harmonic_polarised_alike_pm_per_V": 197, "light_polarised_for_that_d": "along c", "d_pm_per_V": {"d33": -197, "d31": -52.5, "d22": -42.5}, "refractive_indices_for_light_polarised": {"across c": 4.524, "along c": 4.49}, "miller_ratio_pm_per_V": 0.016}, "ground_state": {"method": "r²SCAN", "program": "dft", "energy_above_hull_meV_per_atom": 0, "magnetic_order": "none"}, "notes_on_the_results": {"notes": ["Miller's ratio is the powder's d over the cube of the mean linear susceptibility. The run bounds its own numerical error at 0.48 pm/V in an entry of d.", "The remaining notes are on the crystal's structure and ground state.", "Without spin–orbit coupling, a narrow gap in r²SCAN of a compound of Sb, Te, Hg or Tl can be too wide as well as too narrow."]}, "run_times": {"this_property": ["r²SCAN DFPT Raman tensors and χ⁽²⁾ with their ground state (6 atoms, 6×6×6 k-mesh, 8×8×8 k-mesh for the density and further k-points of its own for the field's response): 85 s on 16 vCPUs (Intel Xeon)."]}}